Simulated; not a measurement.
{"formula": "Na3MnIn3Br8", "space_group": "R-3m", "property": "refractive index and optical absorption", "method": {"name": "r²SCAN+U+rVV10 by independent particles, moved to HSE06's gap, without excitons, local fields, phonons or spin–orbit coupling", "program": "dft", "known_error": "We have no test on magnets, and in our tests on 54 other crystals with direct gaps over 1.2 eV, it missed the refractive index measured below the gap by 3% on average."}, "notes": ["In a magnet one shift for all transitions is crude, and those within an ion's own shell, which colour many such crystals, are missing.", "Spin–orbit coupling, which is left out, may change the gap and this spectrum.", "The onsets share the error of HSE06's gap. We have no test on such magnets, and in our tests on 44 magnetic insulators of 3d metals HSE06 missed the measured gap by 0.7 eV on average.", "The remaining notes are on the crystal's structure and ground state.", "In our tests on five chlorides and bromides, the gap in r²SCAN with a U was up to 1.5 eV too narrow.", "r²SCAN+U+rVV10 can choose the wrong magnetic order, or give one to a crystal that really has none."], "caution": "The crystal's structure or ground state is in some doubt; see the notes after the results.", "values": {"refractive_index_at_long_wavelengths": 1.99, "electronic_permittivity": 3.97, "refractive_index_at_589_nm": 2.08, "refractive_index_at_589_nm_by_polarisation": {"across c": 2.05, "along c": 2.15}, "birefringence_at_long_wavelengths": 0.094, "birefringence_at_589_nm": 0.103, "abbe_number": 14, "onset_of_direct_absorption_at_1_per_μm_eV": 3.71, "onset_above_band_gap_eV": 0.86, "onset_of_direct_absorption_at_10_per_μm_eV": 3.77, "direct_absorption_at_589_nm_per_μm": 0, "efficiency_of_an_ideal_solar_cell_0.5_μm_thick_by_direct_absorption_percent": 0.4}, "structure": {"cell": {"a": 8.38, "c": 23.09}, "sites": [["Na", "9d", 0.5, 0, 0.5], ["Mn", "3b", 0, 0, 0.5], ["In", "9e", 0.5, 0, 0], ["Br", "6c", 0, 0, 0.2379], ["Br", "18h", 0.1547, 0.8453, 0.5672]], "relaxed_in": "r²SCAN+U+rVV10 (U = 1.7 eV on Mn)", "starting_structure": "a calculated one from the Alexandria database"}, "ground_state": {"method": "r²SCAN+U+rVV10", "program": "dft", "energy_above_hull_meV_per_atom": 50, "magnetic_order": "antiferromagnetic", "kind_of_order_is_decided_in_this_method": false}, "notes_on_the_results": {"notes": ["Every transition is moved up by 0.47 eV, which makes the least direct gap 3.13 eV, as in HSE06. The band gap in HSE06 is 2.85 eV, and without phonons nothing is absorbed between the two.", "The transition across r²SCAN+U+rVV10's least direct gap is forbidden or nearly so: its Kane energy 2|p|²/m is under 0.01 eV. The first transition at that point whose mean Kane energy is 1 eV or more lies 0.61 eV higher.", "Direct absorption that is under 1 per μm, but can still matter in a thick piece, begins at the least direct gap of 3.13 eV.", "The polarisations' onsets lie close together: their spread, from where one reaches 1 per μm to where all do, is 0.05 eV.", "Up to 10 eV, the mean ε₂, smoothed by 0.1 eV, has peaks of 3.4 at 4.5 eV, 6.5 at 5.7 eV, 4.1 at 7.2 eV and 3.7 at 9.1 eV.", "Sunlight (AM1.5G) offers 2.7 mA/cm² above the band gap of 2.85 eV, of which a film 500 nm thick on a mirror, with no reflection at its front, absorbs 0.2 by direct transitions. With only the radiative loss of a perfect absorber with that gap, a film's efficiency would be 0.4%.", "The remaining notes are on the crystal's structure and ground state.", "The magnetic order is undecided, since the lowest states are too close to rank with confidence. The spins lie 8.4 Å or more apart and hardly couple, so they would be paramagnetic at all but the lowest temperatures."]}, "run_times": {"this_property": ["HSE06 single point with band energies (30 atoms, 8 k-points, bands at 5 k-points, spin-polarised): 98 s on 32 vCPUs (Intel Xeon).", "PBEsol+U single point (30 atoms, 4 k-points, spin-polarised): 21 s on 4 vCPUs (Intel Xeon).", "HSE06 single point (30 atoms, 8 k-points, spin-polarised): 31 s on 32 vCPUs (Intel Xeon).", "r²SCAN+U+rVV10 single point with independent-particle optics (30 atoms, 54 k-points, 309 bands, k·p interpolation between the k-points, spin-polarised): 5.5 min on 16 vCPUs (Intel Xeon).", "r²SCAN+U+rVV10 single point with independent-particle optics (30 atoms, 54 k-points, 1 k-point for the optics, 77 empty bands, spin-polarised): 2.7 min on 16 vCPUs (Intel Xeon).", "Together these used 3.3 vCPU-hours."]}}